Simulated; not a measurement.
{"material": "P6/mmm YSi₂(11-20) on Pm-3n Mo₃Ge(111)", "family": "joints between two conductors", "design": {"substrate": "Mo3Ge", "film": "YSi2 P6/mmm", "fit": 1}, "method": "One abrupt interface between two stoichiometric slabs in vacuum, at 0 K, with the film strained to the substrate. Indices are on the axes of each space group's standard setting. Each crystal was relaxed beforehand in r²SCAN+rVV10 in VASP. The learned potential PET-MAD ranked its faces and endings, and with D3 chose the arrangement, and but for magnetic metals and some other magnets set the film's thinning and inner displacements and each slab's far face, which DFT holds as they are. r²SCAN+rVV10 in our DFT code (PAW, 480 eV, dipole correction) relaxed up to 6 Å on each side of the interface, and the same atoms of each slab alone, for up to three pairs of endings. The values are those of the pair with the highest work of separation less the cost of its two cuts, which is the potential's less what the bare slabs gain in DFT.", "check_against_measurements": {"summary": "The works were compared with published values for 30 pairs. The 6 pairs of solid elements, whose values rest on estimated surface energies, were 0.27 J/m² off (root mean square), but the 24 of a metal on a carbide, nitride or boride, mostly measured as liquid drops and then raised by 28% (the median by which the solid metals' calculated surface energies exceed their liquids' measured surface tensions), were 1.3 J/m² too high on average, and their differences hardly beat predicting none (1.15 against 1.26 J/m²). The work functions of 41 faces, nearly all of elements, were 0.31 eV off, and 0.11 eV too low on average. Works between other compounds, and the distance, are unchecked. About a fifth of the library was added after this comparison: most of its magnets, ordered alloys and semimetals, every crystal of over 24 atoms, and those with Pr, Nd or a noble gas.", "properties": {"work of separation": {"bar": "missed, with an error in a change of 1.18 J/m², against a bar of 0.45 and 1.44 for predicting no change", "least_change_taken_as_resolved": "1.45 J/m²"}, "contact potential": {"bar": "missed, with an error in a change of 0.41 eV, against a bar of 0.30 and 0.82 for predicting no change", "least_change_taken_as_resolved": "0.45 eV"}}}, "warnings": ["Nothing tests how far the two crystals would react in time, or whether this interface could be grown. Other faces, endings or oxygen contents can give very different values."], "caution": "Some of these results are doubtful; see the notes after them.", "substrate": {"formula": "Mo3Ge", "space_group": "Pm-3n", "lattice_lengths_A": [4.932, 4.932, 4.932], "face": "(111)", "cells_in_the_ending": 1, "outer_planes_before_relaxing": "Mo₃, Ge at 0.7 Å, Mo₃ at 1.4 Å, Ge at 2.1 Å", "on_the_relaxed_bare_face": "each element's outermost atom lies at a depth of 0.0 Å for Mo and 0.5 Å for Ge", "bare_work_function_eV": 4.02}, "film": {"formula": "YSi2", "space_group": "P6/mmm", "lattice_lengths_A": [4.067, 4.067, 3.975], "face": "(11-20)", "cells_in_the_ending": 1, "outer_planes_before_relaxing": "YSi₂, YSi₂ at 2.0 Å", "on_the_relaxed_bare_face": "each element's outermost atom lies at a depth of 0.0 Å for Si and 0.2 Å for Y", "note": "The lattice lengths are the unstrained crystal's, and the bare levels the strained film's.", "bare_work_function_eV": 3.79}, "fit": "3 cells of YSi₂(11-20) on 2 of Mo₃Ge(111), with [1-100] along [10-1], in 84.3 Å² and 126 atoms; the film is strained by +1.3% and −1.0% in the plane and +0.5% along its normal", "values": {"work_of_separation_J_per_m2": 3.73, "shortest_distance_across_A": 2.48, "contact_potential_eV": -0.23}, "standard_errors": {}, "definitions": {"work_of_separation_J_per_m2": "The energy to part the interface into two relaxed slabs, with the film still strained.", "shortest_distance_across_A": "The shortest distance between an atom of the substrate and one of the film.", "contact_potential_eV": "The film's work function less the substrate's, on the bare faces that join."}, "search": ["the learned potential PET-MAD, with D3's dispersion, relaxed 32 placings of 2 pairs of endings, and has a work of separation of 3.97 J/m² for this one", "Mo₃Ge ends, before relaxing and in one cell of its face, in Mo₃, Ge at 0.7 Å, Mo₃ at 1.4 Å, Ge at 2.1 Å", "YSi₂ ends, before relaxing and in one cell of its face, in YSi₂, YSi₂ at 2.0 Å"], "other_endings": ["in the same DFT with Mo₃Ge ending in Ge, Mo₃ at 0.7 Å, Ge at 1.4 Å, Mo₃ at 2.1 Å, which ranks 1.03 J/m² behind: contact potential −0.65 eV and work of separation 2.72 J/m², with a bare work function of 4.44 eV for Mo₃Ge and Si–Ge nearest across (its joined cell's furthest atom, of Si, moved 0.96 Å)"], "bonding": "shortest distance across 2.48 Å (Si–Mo, the film's atom first); contacts within 1.17 times their covalent radii and 0.7 Å of both atoms' shortest: Si–Mo 27.3 per nm² at 2.48–2.87 Å, Si–Ge 1.2 per nm² at 2.50 Å, Y–Mo 7.1 per nm² at 2.82–3.34 Å, Y–Ge 1.2 per nm² at 3.07 Å", "structure": {"cell_A": [[6.975, 0.0, 0.0], [0.0, 12.08, 0.0], [0.0, 0.0, 38.4]], "symbols": "Ge Mo Mo Mo Ge Mo Mo Mo Ge Mo Mo Mo Ge Mo Mo Mo Ge Mo Mo Mo Ge Mo Mo Mo Ge Mo Mo Mo Ge Mo Mo Mo Ge Mo Mo Mo Ge Mo Mo Mo Ge Mo Mo Mo Ge Mo Mo Mo Ge Mo Mo Mo Ge Mo Mo Mo Ge Mo Mo Mo Ge Mo Mo Mo Ge Mo Mo Mo Ge Mo Mo Mo Y Si Si Y Si Si Y Si Si Y Si Si Y Si Si Y Si Si Y Si Si Y Si Si Y Si Si Y Si Si Y Si Si Y Si Si Y Si Si Y Si Si Y Si Si Y Si Si Y Si Si Y Si Si", "substrate_atoms": 72, "positions_from_the_learned_potential_A": [[6.97, 12.08, 7.31], [4.39, 3.41, 8.03], [1.83, 2.1, 8.04], [4.25, 0.51, 8.04], [0.0, 4.02, 8.6], [2.66, 4.48, 9.27], [1.78, 0.06, 9.27], [6.04, 1.5, 9.27], [3.49, 2.01, 10.13], [0.86, 5.53, 10.73], [5.24, 4.02, 10.73], [0.87, 2.53, 10.73], [0.0, 0.0, 11.41], [2.61, 0.49, 12.14], [5.25, 2.02, 12.14], [2.6, 3.53, 12.15], [0.0, 4.03, 12.86], [0.87, 1.51, 13.57], [5.23, -0.0, 13.57], [4.36, 4.53, 13.57], [3.48, 2.02, 14.26], [6.1, 2.52, 14.99], [1.74, 4.03, 15.01], [6.11, 5.52, 15.0], [6.96, 0.01, 15.71], [4.35, 3.55, 16.37], [1.73, 1.99, 16.41], [4.37, 0.53, 16.39], [0.13, 4.04, 17.23], [2.66, 4.65, 17.86], [1.66, 12.0, 17.84], [6.13, 1.58, 17.85], [3.47, 2.08, 18.43], [0.88, 5.74, 19.46], [5.28, 3.91, 19.13], [1.07, 2.35, 19.48], [3.49, 6.04, 7.31], [0.91, 9.45, 8.03], [5.32, 8.14, 8.04], [0.76, 6.55, 8.04], [3.49, 10.06, 8.6], [6.14, 10.52, 9.27], [5.26, 6.1, 9.27], [2.55, 7.54, 9.27], [0.0, 8.05, 10.13], [4.35, 11.57, 10.73], [1.76, 10.06, 10.73], [4.36, 8.57, 10.73], [3.49, 6.04, 11.41], [6.1, 6.53, 12.14], [1.76, 8.06, 12.14], [6.09, 9.57, 12.15], [3.49, 10.07, 12.86], [4.36, 7.55, 13.57], [1.74, 6.04, 13.57], [0.87, 10.57, 13.57], [0.01, 8.05, 14.26], [2.61, 8.55, 15.0], [5.23, 10.07, 14.99], [2.6, 11.59, 14.99], [3.49, 6.04, 15.69], [0.86, 9.59, 16.37], [5.23, 8.03, 16.35], [0.89, 6.52, 16.38], [3.4, 10.06, 17.1], [6.01, 10.57, 17.8], [5.27, 5.97, 17.79], [2.68, 7.53, 17.82], [0.01, 8.04, 18.32], [4.17, 11.7, 19.02], [1.62, 9.95, 19.42], [4.46, 8.6, 19.04], [1.32, 6.04, 30.81], [6.03, 8.05, 31.09], [3.6, 8.05, 31.09], [4.81, 6.04, 29.04], [2.52, 8.05, 29.0], [0.13, 8.06, 29.0], [1.33, 6.04, 26.96], [5.97, 8.05, 26.98], [3.66, 8.06, 26.98], [4.78, 6.05, 24.96], [2.51, 8.05, 24.94], [0.19, 8.06, 24.98], [1.3, 6.04, 22.86], [6.0, 8.04, 22.98], [3.55, 8.03, 22.86], [4.84, 6.11, 21.06], [2.51, 7.78, 20.5], [0.08, 8.09, 20.77], [1.32, 10.07, 30.81], [6.03, 0.0, 31.09], [3.6, 12.08, 31.09], [4.81, 10.07, 29.04], [2.52, 12.08, 29.0], [0.13, 0.0, 29.0], [1.33, 10.07, 26.96], [5.97, 12.08, 26.98], [3.66, 0.01, 26.98], [4.83, 10.07, 24.98], [2.49, 12.08, 24.98], [0.18, 0.01, 24.99], [1.36, 10.07, 22.88], [6.08, 0.02, 22.96], [3.59, 0.01, 22.94], [4.93, 10.12, 21.32], [2.2, 0.11, 20.62], [6.76, 12.04, 19.76], [1.32, 2.01, 30.81], [6.03, 4.03, 31.09], [3.6, 4.02, 31.09], [4.81, 2.01, 29.04], [2.52, 4.03, 29.0], [0.13, 4.03, 29.0], [1.33, 2.01, 26.96], [5.97, 4.02, 26.98], [3.66, 4.03, 26.98], [4.8, 2.0, 24.98], [2.51, 4.03, 24.93], [0.18, 4.04, 24.98], [1.33, 2.01, 22.93], [5.86, 4.02, 23.05], [3.49, 4.05, 22.8], [4.8, 1.89, 21.13], [2.79, 4.07, 20.37], [0.02, 3.99, 21.02]], "relaxed_positions_A": [[6.97, 12.08, 7.31], [4.39, 3.41, 8.03], [1.83, 2.1, 8.04], [4.25, 0.51, 8.04], [0.0, 4.02, 8.6], [2.66, 4.48, 9.27], [1.78, 0.06, 9.27], [6.04, 1.5, 9.27], [3.49, 2.01, 10.13], [0.86, 5.53, 10.73], [5.24, 4.02, 10.73], [0.87, 2.53, 10.73], [0.0, 0.0, 11.41], [2.61, 0.49, 12.14], [5.25, 2.02, 12.14], [2.6, 3.53, 12.15], [0.0, 4.03, 12.86], [0.87, 1.51, 13.57], [5.23, 0.0, 13.57], [4.36, 4.53, 13.57], [3.48, 2.02, 14.28], [6.11, 2.53, 14.98], [1.74, 4.02, 15.0], [6.11, 5.53, 15.0], [6.96, 0.02, 15.73], [4.34, 3.55, 16.38], [1.72, 2.0, 16.45], [4.37, 0.55, 16.39], [0.1, 4.05, 17.18], [2.63, 4.64, 17.87], [1.68, 11.99, 17.84], [6.14, 1.58, 17.89], [3.49, 2.07, 18.44], [0.94, 5.76, 19.5], [5.32, 3.94, 19.12], [1.11, 2.32, 19.53], [3.49, 6.04, 7.31], [0.91, 9.45, 8.03], [5.32, 8.14, 8.04], [0.76, 6.55, 8.04], [3.49, 10.06, 8.6], [6.14, 10.52, 9.27], [5.26, 6.1, 9.27], [2.55, 7.54, 9.27], [0.0, 8.05, 10.13], [4.35, 11.57, 10.73], [1.76, 10.06, 10.73], [4.36, 8.57, 10.73], [3.49, 6.04, 11.41], [6.1, 6.53, 12.14], [1.76, 8.06, 12.14], [6.09, 9.57, 12.15], [3.49, 10.07, 12.86], [4.36, 7.55, 13.57], [1.74, 6.04, 13.57], [0.87, 10.57, 13.57], [0.0, 8.06, 14.26], [2.61, 8.55, 14.98], [5.23, 10.07, 14.98], [2.61, 11.59, 14.99], [3.49, 6.04, 15.7], [0.87, 9.57, 16.43], [5.23, 8.04, 16.35], [0.87, 6.54, 16.39], [3.42, 10.06, 17.1], [5.99, 10.57, 17.79], [5.25, 5.99, 17.83], [2.69, 7.53, 17.85], [-0.02, 8.03, 18.4], [4.16, 11.69, 19.05], [1.53, 9.93, 19.51], [4.42, 8.58, 19.06], [1.39, 6.03, 30.85], [6.09, 8.05, 31.13], [3.67, 8.04, 31.13], [4.88, 6.03, 29.08], [2.59, 8.04, 29.05], [0.2, 8.05, 29.05], [1.39, 6.03, 27.01], [6.04, 8.04, 27.02], [3.72, 8.05, 27.02], [4.83, 6.05, 25.05], [2.58, 8.06, 24.99], [0.24, 8.02, 25.01], [1.32, 6.04, 23.0], [6.01, 8.04, 23.04], [3.58, 8.04, 22.88], [4.89, 6.1, 21.14], [2.55, 7.8, 20.6], [0.15, 8.08, 20.9], [1.39, 10.06, 30.85], [6.09, -0.01, 31.13], [3.67, 12.07, 31.13], [4.88, 10.06, 29.08], [2.59, 12.07, 29.05], [0.2, -0.0, 29.05], [1.39, 10.06, 27.01], [6.04, 12.07, 27.02], [3.72, -0.0, 27.02], [4.89, 10.06, 25.08], [2.57, 12.07, 25.01], [0.24, 0.0, 25.02], [1.39, 10.05, 23.06], [6.05, 0.02, 23.04], [3.58, -0.0, 22.92], [5.01, 10.11, 21.35], [2.22, 0.09, 20.65], [6.79, 12.02, 19.77], [1.39, 2.01, 30.85], [6.09, 4.02, 31.13], [3.67, 4.01, 31.13], [4.88, 2.0, 29.08], [2.59, 4.02, 29.05], [0.2, 4.02, 29.05], [1.39, 2.01, 27.01], [6.04, 4.02, 27.02], [3.72, 4.02, 27.02], [4.84, 2.0, 25.07], [2.56, 4.02, 24.97], [0.22, 4.02, 25.0], [1.34, 2.0, 23.05], [5.87, 4.03, 23.08], [3.5, 4.03, 22.81], [4.86, 1.89, 21.18], [2.87, 4.05, 20.34], [0.08, 3.99, 21.05]], "largest_force_eV_per_A": 0.061}, "notes_on_the_results": {"warnings": ["The joined cell has rearranged, moving an atom of Si in YSi₂ by 1.2 Å, and another search could end elsewhere.", "The crystals have begun to react or mix, and the values include that. These atoms have lost at least half of their shortest bonds to their own crystal, and are bonded to the other: 1 Si of YSi₂ (from Si to Mo)."]}, "run_times": ["structure search with the learned potential PET-MAD and D3 (126 atoms): 299 s on 16 vCPUs (AMD EPYC).", "r²SCAN+rVV10 relaxation of a slab in our DFT code, 5 runs (54 to 126 atoms): 39 to 350 s each on 16 vCPUs (AMD EPYC).", "r²SCAN+rVV10 single point of a slab in our DFT code, 2 runs (126 atoms): 200 to 201 s each on 60 vCPUs (Intel Xeon).", "r²SCAN+rVV10 single point of a slab in our DFT code, 3 runs (54 to 72 atoms): 86 to 170 s each on 16 vCPUs (AMD EPYC, Intel Xeon)."]}